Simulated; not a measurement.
{"property": "energy of a planar fault", "host": "GaP", "host_structure": "wurtzite", "fault": "I3 (T2) stacking fault on (0 0 0 1)", "series": ["The I3 (T2) stacking fault on (0 0 0 1) in wurtzite crystals", "Planar faults in wurtzite GaP"], "definition": "The energy is the excess over the perfect crystal, for each unit of the fault's area. A negative energy means that the faulted crystal lies below the perfect one.", "method": "r²SCAN, with plane waves and PAW, in a periodic cell of 32 atoms with no vacuum, and one fault in its 51 Å. The stacking defines the structure, so none was searched for. The atoms and the cell relaxed along the normal, keeping the threefold symmetry. The plane waves faded out smoothly about a cutoff of 360 eV, with Gaussian smearing of 0.01 eV, and energies are taken to zero width. It was relaxed on 7×7×1 k-points, and its energy is on 12×12×1. The DFT code's search for lower electronic states ran on each final structure, and included magnetic ones. HSE06, PBEsol and LDA repeated it as single points on r²SCAN's structures, at 300, 300 and 300 eV. The structures were scaled by 0.997 for PBEsol and 0.989 for LDA, which brings the pure host to that functional's own volume. HSE06 took the coarser mesh, and its energies add r²SCAN's change from that to the finer one. TASK gave band edges alone. There is no spin–orbit coupling, and no vibration or temperature. Neighbours are listed out to 2.88 Å, or to 1.22 times the nearest one's distance if that is more.", "known_errors": "Against measured intrinsic, I2 and single Shockley faults in 20 semiconductors, the median error was 10% (6 mJ/m²) in r²SCAN, 11% in HSE06, 18% in PBEsol and 29% in LDA. r²SCAN missed by a factor of 1.7 to 4.6 in ZnO, where it was low, and in GaN, InN, BeO, ZnS and ZnSe, where it was high. Other stackings' energies weren't checked. Cells half as long again moved 14 faults' energies by 1.2 mJ/m² (0.5%) on average, and at most by 9 (2.5%).", "fault_energy_mJ_per_m2": {"r2SCAN": -55.0, "HSE06": -46.6, "PBEsol": -49.0, "LDA": -53.7}, "agreement": "The methods agree on the sign. They span 8.4, or 16% of their mean size.", "band_edges": {"about": "These are one-electron levels of the repeated cell, with no exciton. Each shift is from the perfect crystal's edge, aligned by the atoms' potentials midway between faults, and a narrowing over the gap means that the bands overlap. r²SCAN looked for the edges at the crystal's valleys and along lines of the plane's zone, and the other functionals took its best k-points, which are in the cell's first two reciprocal vectors. A share is a level's within 9 Å of a fault's middle, where 38% of the atoms lie. A level that the fault binds weakly or repels depends on the faults' spacing, and on the field that their steps of potential leave between them. A shift away from the gap comes from the repetition, and a lone fault has none. Against 12 measured falls of an exciton's energy at stacking faults, HSE06's narrowing had a median error of 23% (0.03 eV). It was within 15% for six of seven faults in 4H-SiC and 78% too large for the (4,1) fault, and 31 to 52% too small in GaN, ZnO and GaAs. Other boundaries' levels weren't checked. Cells half as long again moved five narrowings by 0.02 eV (14%) on average, and more than doubled 3C-SiC's, which is polar.", "HSE06": {"perfect_gap_eV": 2.179, "narrowing_eV": 0.005, "last_filled_level": {"shift_eV": -0.009, "share_near_a_fault": 0.21, "k_in_the_plane": [0.0, 0.0]}, "first_empty_level": {"shift_eV": -0.014, "share_near_a_fault": 0.72, "k_in_the_plane": [0.425, 0.0]}}, "r2SCAN": {"perfect_gap_eV": 1.741, "narrowing_eV": 0.0, "last_filled_level": {"shift_eV": -0.008, "share_near_a_fault": 0.22, "k_in_the_plane": [0.0, 0.0]}, "first_empty_level": {"shift_eV": -0.008, "share_near_a_fault": 0.7, "k_in_the_plane": [0.425, 0.0]}}, "TASK": {"perfect_gap_eV": 2.332, "narrowing_eV": 0.028, "last_filled_level": {"shift_eV": -0.008, "share_near_a_fault": 0.23, "k_in_the_plane": [0.0, 0.0]}, "first_empty_level": {"shift_eV": -0.036, "share_near_a_fault": 0.79, "k_in_the_plane": [0.425, 0.0]}}, "agreement_on_the_narrowing": "A method is within 0.01 of zero, so the sign is unsure. They span 0.028, or 255% of their mean size."}, "rise_in_an_electron's_potential_energy_across_the_fault_towards_the_cation_face_eV": {"r2SCAN": 0.006, "HSE06": -0.001, "PBEsol": 0.009, "LDA": 0.014}, "at_the_fault_r2SCAN": {"energy_for_each_cell_of_the_plane_meV": -43.9, "area_of_that_cell_ang2": 12.79, "on_the_coarser_mesh_mJ_per_m2": -55.1, "expansion_along_the_normal_ang": -0.035, "before_relaxing_mJ_per_m2": -52.9, "layers_by_cubic_or_hexagonal_stacking": "hhhhhhhchchhhhhh", "nearest_inequivalent_atoms": [{"element": "P", "height_ang": -5.13, "stacking": "hexagonal", "neighbours_ang": "3 Ga at 2.356, 1 Ga at 2.370", "bader_charge_e": -0.92}, {"element": "Ga", "height_ang": -4.34, "stacking": "cubic", "neighbours_ang": "4 P at 2.357", "bader_charge_e": 0.93}, {"element": "P", "height_ang": -1.98, "stacking": "cubic", "neighbours_ang": "4 Ga at 2.357", "bader_charge_e": -0.93}, {"element": "Ga", "height_ang": -1.19, "stacking": "hexagonal", "neighbours_ang": "3 P at 2.357, 1 P at 2.371", "bader_charge_e": 0.92}, {"element": "P", "height_ang": 1.19, "stacking": "hexagonal", "neighbours_ang": "3 Ga at 2.356, 1 Ga at 2.371", "bader_charge_e": -0.93}, {"element": "Ga", "height_ang": 1.98, "stacking": "cubic", "neighbours_ang": "4 P at 2.357", "bader_charge_e": 0.93}, {"element": "P", "height_ang": 4.34, "stacking": "cubic", "neighbours_ang": "4 Ga at 2.357", "bader_charge_e": -0.92}, {"element": "Ga", "height_ang": 5.13, "stacking": "hexagonal", "neighbours_ang": "3 P at 2.357, 1 P at 2.370", "bader_charge_e": 0.92}]}, "perfect_crystal_r2SCAN": {"space_group": "P6_3mc (186)", "unstrained_cell_to_which_the_indices_refer": {"a_ang": 3.842, "b_ang": 3.842, "c_ang": 6.338, "alpha": 90.0, "beta": 90.0, "gamma": 120.0}, "bulk_modulus_at_fixed_shape_and_sites_GPa": 88, "unstrained_gap_eV": 1.74, "atoms": [{"element": "P", "neighbours_ang": "3 Ga at 2.358, 1 Ga at 2.369", "bader_charge_e": -0.93}, {"element": "Ga", "neighbours_ang": "3 P at 2.358, 1 P at 2.369", "bader_charge_e": 0.93}]}, "structure_r2SCAN": {"space_group": "P3m1 (156)", "cell_ang": [[3.842, 0.0, 0.0], [1.921, 3.328, 0.0], [0.0, 0.0, 50.667]], "atoms_ang": ["Ga 0.000 0.000 0.017", "P 0.000 0.000 2.386", "Ga 1.921 1.109 3.186", "P 1.921 1.109 5.555", "Ga 0.000 0.000 6.355", "P 0.000 0.000 8.724", "Ga 1.921 1.109 9.524", "P 1.921 1.109 11.893", "Ga 0.000 0.000 12.693", "P 0.000 0.000 15.062", "Ga 1.921 1.109 15.862", "P 1.921 1.109 18.231", "Ga 0.000 0.000 19.031", "P 0.000 0.000 21.401", "Ga 1.921 1.109 22.195", "P 1.921 1.109 24.552", "Ga 3.842 2.218 25.349", "P 3.842 2.218 27.721", "Ga 1.921 1.109 28.515", "P 1.921 1.109 30.872", "Ga 0.000 0.000 31.669", "P 0.000 0.000 34.039", "Ga 1.921 1.109 34.839", "P 1.921 1.109 37.208", "Ga 0.000 0.000 38.008", "P 0.000 0.000 40.377", "Ga 1.921 1.109 41.177", "P 1.921 1.109 43.546", "Ga 0.000 0.000 44.346", "P 0.000 0.000 46.715", "Ga 1.921 1.109 47.515", "P 1.921 1.109 49.884"]}, "run_times": ["r²SCAN relaxation of the perfect crystal, in the DFT code (4 atoms): 10 s on 8 vCPUs (AMD EPYC).", "r²SCAN relaxation of a fault, with single points of it and of the perfect crystal, in the DFT code (32 atoms): 161 s on 16 vCPUs (Intel Xeon).", "HSE06 single points on r²SCAN's structures, in the DFT code (32 atoms): 601 s on 16 vCPUs (Intel Xeon).", "PBEsol search for the perfect crystal's volume, in the DFT code (4 atoms): 21 s on 8 vCPUs (Intel Xeon).", "PBEsol single points on r²SCAN's structures, in the DFT code (32 atoms): 38 s on 16 vCPUs (Intel Xeon).", "LDA search for the perfect crystal's volume, in the DFT code (4 atoms): 18 s on 8 vCPUs (Intel Xeon).", "LDA single points on r²SCAN's structures, in the DFT code (32 atoms): 49 s on 16 vCPUs (Intel Xeon).", "TASK single points on r²SCAN's structures, in the DFT code (32 atoms): 61 s on 16 vCPUs (AMD EPYC)."]}